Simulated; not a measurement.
{"formula": "Sr2Pt4AlSi3", "space_group": "P-4m2", "property": "Bader charges", "method": {"name": "r²SCAN, with Bader's analysis of the density", "program": "our DFT code", "known_error": "In our tests on over 100 crystals, our DFT code's and VASP's mean charges of an element differed by 0.01 e in the median, and by about 0.3 e at most, in perchlorates, where our DFT code's match a calculation with all the electrons."}, "notes": ["Sites are numbered by element in the order of the structure's list, and are given only where an element's atoms differ by 0.05 e or more.", "A Bader charge is not an oxidation state: in a salt it's usually smaller, and in an alloy it also counts how the atoms share the space.", "Our own script averages the atoms' charges, and gives any maximum of the density on a bond between two like atoms of a non-metal or metalloid to those atoms.", "Electrons between the atoms, as in an electride, count as an atom's unless the density has a maximum there.", "The values leave out spin–orbit coupling."], "structure": {"cell": {"a": 4.293, "c": 10.08}, "sites": [["Sr", "2g", 0, 0.5, 0.25], ["Pt", "1a", 0, 0, 0], ["Pt", "1b", 0.5, 0.5, 0], ["Pt", "2g", 0, 0.5, 0.6307], ["Al", "1c", 0.5, 0.5, 0.5], ["Si", "1d", 0, 0, 0.5], ["Si", "2g", 0, 0.5, 0.8753]], "relaxed_in": "r²SCAN", "starting_structure": "a calculated one from the Alexandria database"}, "values": {"mean_charges_e": {"Sr": 1.4, "Pt": -1.7, "Al": 1.89, "Si": 0.7}, "charges_of_unlike_sites_e": {"Pt1": -1.19, "Pt2": -1.2, "Pt3": -2.2, "Si1": 0.52, "Si2": 0.79}, "mean_basin_volumes_Å3": {"Sr": 16.8, "Pt": 26.0, "Al": 7.2, "Si": 13.7}}, "ground_state": {"method": "r²SCAN", "program": "our DFT code", "energy_above_hull_meV_per_atom": 47, "magnetic_order": "none"}, "run_times": {"this_property": ["Our DFT code, r²SCAN single point with Bader charges (10 atoms, 486 k-points): 40 s on 4 vCPUs (AMD EPYC)."]}}